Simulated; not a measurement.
{"material": "PdSi on CdTe(001)", "family": "semiconductors under one contact", "design": {"semiconductor": "CdTe", "face": "(001)", "contact": "PdSi"}, "name": "PdSi on CdTe(001)", "semiconductor": "CdTe", "semiconductor_face": "(001)", "contact": "PdSi", "contact_structure": "MnP type", "contact_space_group": "Pnma", "spin": "none, so any magnetic order is left out", "terminating_element": null, "segregated_element": null, "method": "Periodic cells of alternating semiconductor and contact, each with two interfaces and its own orientation of the contact, which takes the strain. The learned potential PET-MAD chose each cell's endings and arrangement. Our DFT code then relaxed all but the semiconductor's middle in r²SCAN (PAW, 480 eV). A barrier joins r²SCAN's Fermi level to the bulk's HSE06 band edges through the electrostatic potential in that middle, with spin–orbit coupling in the valence edge. It and the interface energy are means of the cell's two interfaces. The interface energy is against the bulk semiconductor and the strained contact, whose strain energy is the learned potential's, at the chemical potentials given, which are in the middle of any range that is left free, and against the pure element for any added atoms. That with no reservoir has each cell at the potentials that favour it least, of those that the two crystals allow. A relaxation has settled once its forces are under 0.12 eV/Å and the next step promises under 0.03 eV, or once they are under 0.35 eV/Å and two steps have gained under 0.03 eV.", "check_against_measurements": {"summary": "The calculated electron barriers were compared with 84 published values, for cleanly laid metals and a few silicides on 16 semiconductors, and their difference between two semiconductors under one contact was 0.42 eV off (root mean square), or 0.38 eV without two partly finished cases. Diamond, SiC, GaN and ZnO were then set aside, as their barriers had been 0.6 to 1.2 eV off in separate checks of changing the contact, and on the other eleven it was 0.30 eV off, against 0.58 eV for predicting none, with barriers that were 0.16 eV too low on average, and nearly 0.4 eV on ZnS, ZnTe and CdTe. The difference between two contacts on one III–V crystal was worse than predicting none, and so was that between two nitrides or other such compounds on Si or Ge. On Ge, counting a later comparison, six of the seven contacts that were calculated under 0.35 eV measure 0.49 to 0.60. The ordered alloys, InAs, GaSb, AlSb, AlP, BP, BAs, BeTe, CdSe, the polar faces of CdS, compound contacts on any of these but Si and Ge, hole barriers, interface energies and the effect of changing the face are unchecked.", "properties": {"electron barrier": {"bar": "missed, with an error in a change of 0.42 eV, against a bar of 0.40 and 1.50 for predicting no change, once two partly finished cases are counted", "least_change_taken_as_resolved": "0.45 eV"}}, "failed": {"a barrier's change between two contacts on one III–V crystal": "an error in a change of 0.22 eV, against a bar of 0.40 and 0.17 for predicting no change", "a barrier's change between two nitrides or other such compounds on Si or Ge": "an error in a change of 0.36 eV, against a bar of 0.40 and 0.26 for predicting no change"}}, "notes": ["every interface is clean and at 0 K; the search lets the outer 3 to 4 Å of each crystal mix, which for a reactive metal can take up most or all of the contact, as that may be only 11 Å thick", "the search is short and can miss the lowest arrangement, and the barriers have no image lowering or band bending", "the k-mesh is shifted to leave out the zone's centre, so states at a band's very edge aren't sampled; a negative barrier means that the Fermi level lies in the band, and its size is rough", "VASP supplied the band edges' small steps from the k-mesh to the true extrema, and the spin–orbit shift"], "caution": "Some of these results are doubtful; see the notes after them.", "electron_barrier_eV": 0.55, "hole_barrier_eV": 0.69, "hse06_band_gap_eV": 1.24, "interface_energy_J_per_m2": 0.69, "interface_energy_with_no_reservoir_J_per_m2": 1.28, "values_are": "means over the cells", "cells_without_a_result": 0, "barrier_standard_error_eV": 0.08, "barrier_standard_error_is": "from the difference between a cell's two interfaces", "chemical_potentials_against_the_elements_eV": {"Cd": -0.57, "Te": -0.57, "Pd": -0.51, "Si": -0.51}, "cells": [{"contact_face": "(001)", "contact_strains_percent": [-2.1, -5.0], "area_angstrom2": 107.6, "formula": "Cd35Pd60Si48Te40", "electron_barrier_eV": 0.52, "hole_barrier_eV": 0.72, "interface_energy_J_per_m2": 0.56, "rough_electron_barriers_at_the_semiconductors_upper_and_lower_faces_from_the_field_in_its_middle_eV": [0.4, 0.65], "k_mesh": [4, 2, 1], "largest_force_eV_per_angstrom": 0.111, "relaxation_settled": true, "thickest_mixed_layer_angstrom": 0.0, "contact_atoms": 108, "contact_atoms_over_3.6_angstrom_from_the_semiconductors": 80, "structure_from_the_learned_potential": {"lattice_angstrom": [[4.639, 4.639, 0.0], [-13.917, 9.278, 0.0], [-3.946, 4.703, 38.845]], "species": ["Pd", "Pd", "Pd", "Pd", "Pd", "Pd", "Si", "Si", "Si", "Si", "Si", "Si", "Si", "Si", "Si", "Si", "Si", "Si", "Pd", "Pd", "Pd", "Pd", "Pd", "Pd", "Pd", "Pd", "Pd", "Pd", "Pd", "Pd", "Te", "Te", "Te", "Cd", "Te", "Cd", "Te", "Cd", "Cd", "Cd", "Te", "Te", "Te", "Te", "Te", "Cd", "Cd", "Cd", "Cd", "Cd", "Te", "Te", "Te", "Te", "Te", "Cd", "Cd", "Cd", "Cd", "Cd", "Te", "Te", "Te", "Te", "Te", "Cd", "Cd", "Cd", "Cd", "Cd", "Te", "Te", "Te", "Te", "Te", "Cd", "Cd", "Cd", "Cd", "Cd", "Te", "Te", "Te", "Te", "Te", "Cd", "Cd", "Cd", "Cd", "Cd", "Te", "Te", "Te", "Te", "Te", "Cd", "Cd", "Cd", "Cd", "Te", "Cd", "Te", "Te", "Te", "Te", "Pd", "Pd", "Pd", "Pd", "Pd", "Pd", "Pd", "Pd", "Pd", "Pd", "Pd", "Pd", "Si", "Si", "Si", "Si", "Si", "Si", "Si", "Si", "Si", "Si", "Si", "Si", "Pd", "Pd", "Pd", "Pd", "Pd", "Pd", "Pd", "Pd", "Pd", "Pd", "Pd", "Pd", "Si", "Si", "Si", "Si", "Si", "Si", "Si", "Si", "Si", "Si", "Si", "Si", "Pd", "Pd", "Pd", "Pd", "Pd", "Pd", "Pd", "Pd", "Pd", "Pd", "Pd", "Pd", "Si", "Si", "Si", "Si", "Si", "Si", "Si", "Si", "Si", "Si", "Si", "Si", "Pd", "Pd", "Pd", "Pd", "Pd", "Pd"], "cartesian_positions_angstrom": [[-12.409, 9.603, -15.779], [-2.341, 4.193, -15.779], [-6.223, 8.032, -15.774], [-0.016, 6.516, -15.757], [-10.06, 11.915, -15.732], [-8.537, 5.752, -15.69], [-3.841, 7.99, -14.905], [0.062, 4.102, -14.918], [-6.121, 5.662, -14.904], [-10.022, 9.504, -14.904], [-2.247, 1.796, -14.907], [-7.659, 11.866, -14.884], [-7.468, 9.309, -14.149], [-3.571, 5.445, -14.088], [2.624, 3.878, -14.073], [-1.243, 7.766, -14.065], [0.255, 1.589, -14.036], [-9.779, 6.972, -13.982], [-1.209, 5.432, -13.4], [-11.324, 10.788, -13.375], [-3.564, 3.069, -13.382], [-8.947, 13.161, -13.358], [-5.168, 9.228, -13.335], [-7.378, 6.99, -13.326], [-3.149, 7.333, -12.728], [-5.411, 5.02, -12.682], [0.749, 3.515, -12.68], [-9.28, 8.94, -12.666], [-1.657, 1.108, -12.663], [-7.117, 11.121, -12.635], [-1.808, 3.691, -11.36], [-3.036, 9.59, -11.314], [-11.721, 8.917, -11.293], [-9.585, 11.321, -11.132], [-6.963, 8.847, -11.131], [0.222, 6.163, -11.126], [2.372, 4.156, -10.531], [-4.693, 4.847, -10.043], [-4.864, 9.417, -9.041], [-13.652, 9.351, -8.957], [-0.007, 7.092, -8.418], [-9.191, 11.333, -8.193], [-4.677, 6.872, -8.034], [0.033, 2.645, -8.163], [-9.329, 7.37, -8.244], [-6.854, 11.59, -6.524], [-2.222, 6.946, -6.577], [-7.147, 6.946, -6.531], [2.347, 2.317, -6.572], [-2.302, 2.3, -6.623], [-11.598, 9.278, -4.92], [-2.32, 9.278, -4.92], [-6.959, 9.278, -4.92], [2.32, 4.639, -4.92], [-2.32, 4.639, -4.92], [-4.639, 9.278, -3.28], [0.0, 4.639, -3.28], [-4.639, 4.639, -3.28], [-9.278, 9.278, -3.28], [0.0, 0.0, -3.28], [-9.278, 6.959, -1.64], [0.0, 6.959, -1.64], [-4.639, 6.959, -1.64], [-9.278, 11.598, -1.64], [0.0, 2.32, -1.64], [-2.32, 6.959, 0.0], [2.32, 2.32, 0.0], [-2.32, 2.32, 0.0], [-6.959, 6.959, 0.0], [-6.959, 11.598, 0.0], [-2.32, 9.278, 1.64], [2.32, 4.639, 1.64], [-2.32, 4.639, 1.64], [-6.959, 9.278, 1.64], [-11.598, 9.278, 1.64], [0.0, 4.639, 3.28], [-9.278, 9.278, 3.28], [0.0, 0.0, 3.28], [-4.639, 4.639, 3.28], [-4.639, 9.278, 3.28], [0.0, 6.959, 4.92], [-9.278, 11.598, 4.92], [0.0, 2.32, 4.92], [-4.639, 6.959, 4.92], [-9.278, 6.959, 4.92], [2.336, 2.192, 6.56], [-6.968, 7.002, 6.56], [-6.943, 11.742, 6.58], [-2.318, 2.05, 6.53], [-2.318, 7.156, 6.526], [-2.399, 4.605, 7.832], [-11.922, 9.305, 8.293], [-6.766, 9.327, 8.208], [2.574, 4.497, 8.317], [-2.528, 9.371, 8.333], [-9.344, 9.454, 9.19], [-0.061, 4.276, 9.222], [-4.638, 4.628, 9.503], [-4.708, 9.286, 10.331], [0.25, 6.771, 10.807], [2.491, 4.948, 11.329], [-8.994, 11.575, 11.353], [-9.722, 7.661, 11.507], [0.206, 2.441, 11.51], [-3.883, 6.462, 11.611], [-11.268, 11.763, 12.856], [-13.742, 9.259, 12.905], [-5.161, 10.065, 12.928], [-1.315, 6.276, 12.93], [-3.708, 3.85, 12.94], [-7.498, 7.786, 12.975], [-7.152, 12.007, 13.555], [-9.386, 9.799, 13.563], [0.584, 4.289, 13.601], [-1.688, 2.019, 13.618], [-5.583, 5.852, 13.658], [-3.243, 8.205, 13.68], [-11.767, 9.776, 14.206], [-1.765, 4.354, 14.277], [-7.902, 5.871, 14.297], [-5.6, 8.205, 14.331], [0.577, 6.623, 14.32], [-9.468, 12.091, 14.387], [1.89, 3.0, 15.117], [-0.391, 0.73, 15.142], [-5.831, 10.756, 15.142], [-4.28, 4.561, 15.157], [-8.152, 8.474, 15.149], [-1.966, 6.874, 15.168], [-10.555, 8.53, 15.918], [1.83, 5.393, 15.977], [-8.201, 10.845, 16.014], [-0.492, 3.111, 16.015], [-6.663, 4.663, 16.015], [-4.363, 6.963, 16.045], [-8.612, 6.604, 16.7], [-12.468, 10.452, 16.722], [-2.434, 5.023, 16.731], [-6.296, 8.904, 16.738], [-10.153, 12.766, 16.725], [-0.101, 7.342, 16.721], [-6.21, 6.498, 17.56], [-10.077, 10.351, 17.532], [-0.016, 4.949, 17.548], [-3.88, 8.827, 17.546], [-7.732, 12.707, 17.538], [-2.34, 2.612, 17.541], [-1.386, 8.632, 18.348], [-9.901, 7.877, 18.314], [0.158, 2.449, 18.352], [-3.701, 6.31, 18.373], [-7.572, 10.185, 18.366], [2.477, 4.767, 18.346], [-3.625, 3.899, 19.156], [-7.502, 7.772, 19.156], [-11.355, 11.641, 19.157], [-1.296, 6.232, 19.159], [-5.152, 10.116, 19.149], [-13.669, 9.329, 19.157], [-5.562, 5.835, 19.931], [-9.438, 9.699, 19.928], [0.632, 4.296, 19.931], [-3.226, 8.17, 19.932], [-7.087, 12.047, 19.923], [-1.69, 1.969, 19.93], [-7.957, 5.93, 20.745], [-11.836, 9.804, 20.76], [-1.772, 4.374, 20.728], [-5.636, 8.249, 20.714], [-9.499, 12.109, 20.721], [0.544, 6.7, 20.745], [-4.277, 4.548, 21.54], [-8.148, 8.429, 21.541], [1.892, 2.994, 21.545], [-1.945, 6.88, 21.547], [-5.811, 10.749, 21.535], [-0.394, 0.694, 21.554], [-6.665, 4.64, 22.368], [-10.563, 8.507, 22.376], [-0.496, 3.088, 22.36], [-4.356, 6.964, 22.349], [-8.214, 10.841, 22.347], [1.832, 5.415, 22.36]]}, "structure_relaxed_in_r2scan": {"lattice_angstrom": [[4.639, 4.639, 0.0], [-13.917, 9.278, 0.0], [-3.923, 4.722, 38.847]], "species": ["Pd", "Pd", "Pd", "Pd", "Pd", "Pd", "Si", "Si", "Si", "Si", "Si", "Si", "Si", "Si", "Si", "Si", "Si", "Si", "Pd", "Pd", "Pd", "Pd", "Pd", "Pd", "Pd", "Pd", "Pd", "Pd", "Pd", "Pd", "Te", "Te", "Te", "Cd", "Te", "Cd", "Te", "Cd", "Cd", "Cd", "Te", "Te", "Te", "Te", "Te", "Cd", "Cd", "Cd", "Cd", "Cd", "Te", "Te", "Te", "Te", "Te", "Cd", "Cd", "Cd", "Cd", "Cd", "Te", "Te", "Te", "Te", "Te", "Cd", "Cd", "Cd", "Cd", "Cd", "Te", "Te", "Te", "Te", "Te", "Cd", "Cd", "Cd", "Cd", "Cd", "Te", "Te", "Te", "Te", "Te", "Cd", "Cd", "Cd", "Cd", "Cd", "Te", "Te", "Te", "Te", "Te", "Cd", "Cd", "Cd", "Cd", "Te", "Cd", "Te", "Te", "Te", "Te", "Pd", "Pd", "Pd", "Pd", "Pd", "Pd", "Pd", "Pd", "Pd", "Pd", "Pd", "Pd", "Si", "Si", "Si", "Si", "Si", "Si", "Si", "Si", "Si", "Si", "Si", "Si", "Pd", "Pd", "Pd", "Pd", "Pd", "Pd", "Pd", "Pd", "Pd", "Pd", "Pd", "Pd", "Si", "Si", "Si", "Si", "Si", "Si", "Si", "Si", "Si", "Si", "Si", "Si", "Pd", "Pd", "Pd", "Pd", "Pd", "Pd", "Pd", "Pd", "Pd", "Pd", "Pd", "Pd", "Si", "Si", "Si", "Si", "Si", "Si", "Si", "Si", "Si", "Si", "Si", "Si", "Pd", "Pd", "Pd", "Pd", "Pd", "Pd"], "cartesian_positions_angstrom": [[-12.409, 9.6, -15.838], [-2.371, 4.168, -15.791], [-6.234, 8.031, -15.776], [-0.008, 6.528, -15.778], [-10.079, 11.916, -15.74], [-8.558, 5.726, -15.721], [-3.869, 7.969, -14.887], [0.032, 4.121, -14.924], [-6.158, 5.654, -14.911], [-10.043, 9.525, -14.928], [-2.272, 1.806, -14.899], [-7.694, 11.876, -14.915], [-7.472, 9.308, -14.15], [-3.545, 5.394, -14.051], [2.645, 3.85, -14.026], [-1.252, 7.763, -14.056], [0.261, 1.58, -14.079], [-9.768, 6.952, -14.004], [-1.196, 5.446, -13.393], [-11.354, 10.762, -13.374], [-3.592, 3.058, -13.349], [-8.923, 13.188, -13.361], [-5.179, 9.22, -13.317], [-7.399, 6.993, -13.328], [-3.176, 7.301, -12.712], [-5.439, 5.03, -12.68], [0.722, 3.484, -12.69], [-9.305, 8.928, -12.683], [-1.636, 1.135, -12.668], [-7.103, 11.143, -12.661], [-1.729, 3.633, -11.347], [-3.102, 9.616, -11.355], [-11.713, 8.907, -11.264], [-9.557, 11.305, -11.149], [-6.994, 8.88, -11.135], [0.256, 6.15, -11.153], [2.409, 4.114, -10.554], [-4.59, 4.895, -10.111], [-4.857, 9.444, -9.028], [-13.703, 9.379, -8.938], [0.012, 7.118, -8.452], [-9.187, 11.355, -8.17], [-4.666, 6.889, -8.057], [0.034, 2.661, -8.126], [-9.325, 7.382, -8.22], [-6.856, 11.592, -6.517], [-2.212, 6.947, -6.597], [-7.127, 6.944, -6.538], [2.341, 2.316, -6.562], [-2.309, 2.296, -6.628], [-11.598, 9.278, -4.92], [-2.32, 9.278, -4.92], [-6.959, 9.278, -4.92], [2.32, 4.639, -4.92], [-2.32, 4.639, -4.92], [-4.639, 9.278, -3.28], [0.0, 4.639, -3.28], [-4.639, 4.639, -3.28], [-9.278, 9.278, -3.28], [0.0, 0.0, -3.28], [-9.278, 6.959, -1.64], [0.0, 6.959, -1.64], [-4.639, 6.959, -1.64], [-9.278, 11.598, -1.64], [0.0, 2.32, -1.64], [-2.32, 6.959, 0.0], [2.32, 2.32, 0.0], [-2.32, 2.32, 0.0], [-6.959, 6.959, 0.0], [-6.959, 11.598, 0.0], [-2.32, 9.278, 1.64], [2.32, 4.639, 1.64], [-2.32, 4.639, 1.64], [-6.959, 9.278, 1.64], [-11.598, 9.278, 1.64], [0.0, 4.639, 3.28], [-9.278, 9.278, 3.28], [0.0, 0.0, 3.28], [-4.639, 4.639, 3.28], [-4.639, 9.278, 3.28], [0.0, 6.959, 4.92], [-9.278, 11.598, 4.92], [0.0, 2.32, 4.92], [-4.639, 6.959, 4.92], [-9.278, 6.959, 4.92], [2.331, 2.199, 6.558], [-6.971, 7.01, 6.566], [-6.945, 11.729, 6.582], [-2.32, 2.042, 6.529], [-2.316, 7.173, 6.531], [-2.385, 4.609, 7.797], [-11.932, 9.304, 8.277], [-6.787, 9.323, 8.227], [2.556, 4.493, 8.308], [-2.559, 9.377, 8.329], [-9.369, 9.449, 9.183], [-0.077, 4.314, 9.225], [-4.646, 4.611, 9.426], [-4.744, 9.189, 10.386], [0.262, 6.795, 10.812], [2.466, 4.947, 11.398], [-9.026, 11.613, 11.353], [-9.759, 7.727, 11.55], [0.207, 2.438, 11.488], [-3.869, 6.362, 11.622], [-11.294, 11.735, 12.883], [-13.725, 9.278, 12.915], [-5.159, 10.072, 12.908], [-1.341, 6.241, 12.928], [-3.655, 3.881, 12.945], [-7.478, 7.775, 12.962], [-7.146, 12.02, 13.547], [-9.378, 9.795, 13.54], [0.564, 4.257, 13.606], [-1.657, 2.04, 13.62], [-5.619, 5.805, 13.66], [-3.224, 8.229, 13.646], [-11.75, 9.758, 14.229], [-1.752, 4.344, 14.324], [-7.911, 5.868, 14.32], [-5.559, 8.163, 14.292], [0.605, 6.601, 14.272], [-9.468, 12.086, 14.376], [1.881, 3.022, 15.156], [-0.411, 0.748, 15.164], [-5.828, 10.774, 15.139], [-4.3, 4.562, 15.161], [-8.133, 8.489, 15.133], [-1.972, 6.891, 15.152], [-10.534, 8.543, 15.945], [1.834, 5.402, 15.987], [-8.201, 10.854, 16.004], [-0.476, 3.105, 16.076], [-6.671, 4.632, 16.038], [-4.341, 6.976, 16.061], [-8.601, 6.622, 16.707], [-12.467, 10.439, 16.728], [-2.433, 5.03, 16.714], [-6.301, 8.915, 16.712], [-10.153, 12.781, 16.729], [-0.102, 7.332, 16.725], [-6.218, 6.518, 17.534], [-10.089, 10.383, 17.527], [-0.025, 4.973, 17.545], [-3.906, 8.852, 17.536], [-7.734, 12.719, 17.533], [-2.362, 2.637, 17.528], [-1.36, 8.609, 18.374], [-9.873, 7.852, 18.356], [0.191, 2.412, 18.38], [-3.686, 6.29, 18.382], [-7.55, 10.167, 18.352], [2.491, 4.748, 18.372], [-3.608, 3.91, 19.169], [-7.471, 7.782, 19.176], [-11.34, 11.644, 19.179], [-1.304, 6.217, 19.171], [-5.161, 10.092, 19.165], [-13.676, 9.303, 19.176], [-5.55, 5.839, 19.924], [-9.399, 9.722, 19.908], [0.631, 4.282, 19.921], [-3.227, 8.164, 19.92], [-7.102, 12.008, 19.908], [-1.675, 1.974, 19.914], [-7.937, 5.912, 20.72], [-11.805, 9.763, 20.722], [-1.742, 4.352, 20.708], [-5.614, 8.232, 20.717], [-9.49, 12.094, 20.731], [0.562, 6.684, 20.715], [-4.292, 4.582, 21.551], [-8.164, 8.471, 21.554], [1.886, 3.021, 21.56], [-1.95, 6.924, 21.555], [-5.814, 10.765, 21.562], [-0.407, 0.72, 21.557], [-6.661, 4.655, 22.377], [-10.578, 8.497, 22.372], [-0.488, 3.098, 22.37], [-4.346, 6.985, 22.364], [-8.21, 10.859, 22.373], [1.829, 5.438, 22.347]]}}, {"contact_face": "(102)", "contact_strains_percent": [3.0, -5.0], "area_angstrom2": 86.1, "formula": "Cd28Pd39Si32Te32", "electron_barrier_eV": 0.54, "hole_barrier_eV": 0.7, "interface_energy_J_per_m2": 0.73, "rough_electron_barriers_at_the_semiconductors_upper_and_lower_faces_from_the_field_in_its_middle_eV": [0.67, 0.41], "k_mesh": [4, 2, 1], "largest_force_eV_per_angstrom": 0.169, "relaxation_settled": true, "thickest_mixed_layer_angstrom": 0.0, "contact_atoms": 71, "contact_atoms_over_3.6_angstrom_from_the_semiconductors": 51, "structure_from_the_learned_potential": {"lattice_angstrom": [[4.639, 4.639, 0.0], [-9.278, 9.278, 0.0], [-3.4, 5.427, 37.373]], "species": ["Pd", "Pd", "Si", "Si", "Pd", "Pd", "Si", "Si", "Si", "Si", "Pd", "Pd", "Si", "Si", "Pd", "Pd", "Pd", "Pd", "Pd", "Te", "Te", "Te", "Te", "Cd", "Cd", "Cd", "Cd", "Te", "Te", "Te", "Te", "Cd", "Cd", "Cd", "Cd", "Te", "Te", "Te", "Te", "Cd", "Cd", "Cd", "Cd", "Te", "Te", "Te", "Te", "Cd", "Cd", "Cd", "Cd", "Te", "Te", "Te", "Te", "Cd", "Cd", "Cd", "Cd", "Te", "Te", "Te", "Te", "Cd", "Cd", "Cd", "Cd", "Te", "Te", "Te", "Te", "Cd", "Cd", "Cd", "Cd", "Te", "Te", "Te", "Te", "Pd", "Pd", "Pd", "Pd", "Pd", "Pd", "Si", "Si", "Pd", "Pd", "Si", "Si", "Si", "Si", "Pd", "Pd", "Si", "Si", "Pd", "Pd", "Pd", "Pd", "Si", "Si", "Pd", "Pd", "Si", "Si", "Si", "Si", "Pd", "Pd", "Si", "Si", "Pd", "Pd", "Pd", "Pd", "Si", "Si", "Pd", "Pd", "Si", "Si", "Si", "Si", "Pd", "Pd", "Si", "Si", "Pd", "Pd"], "cartesian_positions_angstrom": [[-5.992, 10.685, -15.701], [-3.745, 12.929, -15.719], [-0.723, 0.745, -15.069], [1.512, 3.096, -15.033], [-6.324, 6.33, -15.067], [-4.104, 8.64, -14.942], [-1.484, 8.419, -14.78], [-3.748, 6.098, -14.736], [-0.991, 5.654, -14.443], [1.236, 8.004, -14.443], [-0.917, 3.108, -14.393], [1.561, 5.527, -14.331], [-3.988, 10.942, -14.071], [-6.367, 8.616, -14.05], [-8.017, 10.347, -13.768], [-5.738, 12.645, -13.7], [-0.165, 9.386, -13.089], [-2.35, 7.082, -13.065], [-2.428, 11.647, -12.458], [2.283, 4.84, -11.681], [-2.275, 4.716, -11.605], [-6.865, 9.49, -11.36], [-2.392, 9.191, -11.288], [4.545, 4.666, -10.003], [0.1, 4.549, -9.913], [0.078, 9.202, -9.851], [-4.652, 9.27, -9.545], [-0.009, 2.288, -8.232], [0.039, 6.879, -8.232], [-4.653, 11.712, -8.186], [-4.629, 6.862, -8.139], [-2.337, 11.601, -6.535], [2.287, 2.324, -6.556], [-2.307, 2.321, -6.557], [-2.255, 6.956, -6.556], [-6.959, 9.278, -4.92], [2.32, 4.639, -4.92], [-2.32, 4.639, -4.92], [-2.32, 9.278, -4.92], [0.0, 9.278, -3.28], [-4.639, 9.278, -3.28], [4.639, 4.639, -3.28], [0.0, 4.639, -3.28], [-4.639, 6.959, -1.64], [-4.639, 11.598, -1.64], [0.0, 2.32, -1.64], [0.0, 6.959, -1.64], [-2.32, 2.32, 0.0], [-2.32, 6.959, 0.0], [-2.32, 11.598, 0.0], [2.32, 2.32, 0.0], [-2.32, 4.639, 1.64], [-2.32, 9.278, 1.64], [-6.959, 9.278, 1.64], [2.32, 4.639, 1.64], [4.639, 4.639, 3.28], [0.0, 4.639, 3.28], [0.0, 9.278, 3.28], [-4.639, 9.278, 3.28], [0.0, 2.32, 4.92], [0.0, 6.959, 4.92], [-4.639, 6.959, 4.92], [-4.639, 11.598, 4.92], [-2.336, 11.695, 6.613], [2.308, 2.145, 6.577], [2.324, 6.94, 6.503], [-2.334, 7.046, 6.565], [2.264, 4.617, 8.082], [-6.655, 9.25, 8.303], [-2.194, 4.65, 8.107], [-2.308, 9.298, 8.304], [-9.175, 9.214, 9.414], [-4.47, 4.557, 9.664], [0.048, 4.74, 9.839], [-3.172, 9.236, 11.045], [-5.087, 11.606, 11.126], [0.102, 2.222, 11.201], [-4.788, 6.944, 11.316], [-0.109, 7.011, 11.547], [-2.65, 11.586, 12.36], [2.412, 6.611, 12.327], [2.152, 2.278, 12.987], [-4.81, 13.694, 13.005], [-1.594, 8.22, 13.596], [-3.878, 5.897, 13.696], [-3.26, 9.944, 13.983], [-5.603, 7.53, 13.998], [0.401, 6.112, 14.271], [-1.757, 3.892, 14.374], [0.72, 3.613, 14.386], [3.09, 5.902, 14.376], [-8.127, 10.161, 14.644], [-5.799, 12.43, 14.703], [-5.561, 9.817, 14.867], [-3.247, 12.232, 15.004], [0.476, 8.512, 14.991], [-1.904, 6.216, 15.023], [-3.535, 7.943, 15.647], [-1.276, 10.161, 15.654], [-0.312, 2.288, 16.27], [2.048, 4.665, 16.241], [-2.022, 4.031, 16.761], [0.276, 6.379, 16.692], [-7.536, 9.616, 16.985], [-5.272, 11.843, 16.993], [-4.987, 9.306, 17.163], [-2.652, 11.623, 17.205], [-4.62, 6.627, 17.418], [-2.294, 8.939, 17.473], [-2.038, 6.361, 17.593], [0.286, 8.688, 17.589], [1.698, 2.639, 17.798], [4.049, 4.915, 17.802], [0.014, 4.363, 18.3], [2.292, 6.636, 18.31], [-6.028, 8.055, 18.995], [-3.716, 10.351, 19.004], [-7.764, 9.777, 19.498], [-5.426, 12.073, 19.488], [-4.002, 6.038, 19.73], [-1.706, 8.326, 19.756], [-1.418, 5.75, 19.896], [0.888, 8.073, 19.853], [-1.06, 3.072, 20.095], [1.252, 5.389, 20.157], [1.553, 2.835, 20.303], [3.797, 5.102, 20.306], [-4.029, 8.353, 20.58], [-1.679, 10.655, 20.612], [-5.75, 10.092, 21.049], [-3.414, 12.388, 21.016]]}, "structure_relaxed_in_r2scan": {"lattice_angstrom": [[4.639, 4.639, 0.0], [-9.278, 9.278, 0.0], [-3.422, 5.424, 37.421]], "species": ["Pd", "Pd", "Si", "Si", "Pd", "Pd", "Si", "Si", "Si", "Si", "Pd", "Pd", "Si", "Si", "Pd", "Pd", "Pd", "Pd", "Pd", "Te", "Te", "Te", "Te", "Cd", "Cd", "Cd", "Cd", "Te", "Te", "Te", "Te", "Cd", "Cd", "Cd", "Cd", "Te", "Te", "Te", "Te", "Cd", "Cd", "Cd", "Cd", "Te", "Te", "Te", "Te", "Cd", "Cd", "Cd", "Cd", "Te", "Te", "Te", "Te", "Cd", "Cd", "Cd", "Cd", "Te", "Te", "Te", "Te", "Cd", "Cd", "Cd", "Cd", "Te", "Te", "Te", "Te", "Cd", "Cd", "Cd", "Cd", "Te", "Te", "Te", "Te", "Pd", "Pd", "Pd", "Pd", "Pd", "Pd", "Si", "Si", "Pd", "Pd", "Si", "Si", "Si", "Si", "Pd", "Pd", "Si", "Si", "Pd", "Pd", "Pd", "Pd", "Si", "Si", "Pd", "Pd", "Si", "Si", "Si", "Si", "Pd", "Pd", "Si", "Si", "Pd", "Pd", "Pd", "Pd", "Si", "Si", "Pd", "Pd", "Si", "Si", "Si", "Si", "Pd", "Pd", "Si", "Si", "Pd", "Pd"], "cartesian_positions_angstrom": [[-5.948, 10.673, -15.766], [-3.715, 12.95, -15.781], [-0.73, 0.778, -15.03], [1.621, 3.059, -15.06], [-6.285, 6.374, -15.106], [-4.107, 8.637, -14.958], [-1.507, 8.453, -14.798], [-3.756, 6.121, -14.772], [-0.997, 5.7, -14.454], [1.316, 7.943, -14.432], [-0.758, 3.222, -14.41], [1.476, 5.44, -14.332], [-3.95, 10.953, -14.124], [-6.365, 8.64, -14.072], [-7.992, 10.359, -13.788], [-5.663, 12.646, -13.723], [-0.106, 9.369, -13.136], [-2.367, 7.06, -13.078], [-2.356, 11.62, -12.515], [2.264, 4.749, -11.695], [-2.319, 4.709, -11.625], [-6.994, 9.405, -11.31], [-2.338, 9.196, -11.282], [4.473, 4.666, -9.917], [0.078, 4.555, -9.946], [0.063, 9.231, -9.764], [-4.699, 9.289, -9.648], [-0.042, 2.319, -8.221], [0.03, 6.86, -8.23], [-4.682, 11.681, -8.172], [-4.628, 6.917, -8.137], [-2.346, 11.599, -6.549], [2.269, 2.318, -6.555], [-2.332, 2.322, -6.546], [-2.269, 6.96, -6.557], [-6.959, 9.278, -4.92], [2.32, 4.639, -4.92], [-2.32, 4.639, -4.92], [-2.32, 9.278, -4.92], [0.0, 9.278, -3.28], [-4.639, 9.278, -3.28], [4.639, 4.639, -3.28], [0.0, 4.639, -3.28], [-4.639, 6.959, -1.64], [-4.639, 11.598, -1.64], [0.0, 2.32, -1.64], [0.0, 6.959, -1.64], [-2.32, 2.32, 0.0], [-2.32, 6.959, 0.0], [-2.32, 11.598, 0.0], [2.32, 2.32, 0.0], [-2.32, 4.639, 1.64], [-2.32, 9.278, 1.64], [-6.959, 9.278, 1.64], [2.32, 4.639, 1.64], [4.639, 4.639, 3.28], [0.0, 4.639, 3.28], [0.0, 9.278, 3.28], [-4.639, 9.278, 3.28], [0.0, 2.32, 4.92], [0.0, 6.959, 4.92], [-4.639, 6.959, 4.92], [-4.639, 11.598, 4.92], [-2.331, 11.665, 6.618], [2.306, 2.146, 6.572], [2.32, 6.921, 6.498], [-2.335, 7.026, 6.565], [2.251, 4.609, 8.093], [-6.638, 9.246, 8.282], [-2.174, 4.623, 8.098], [-2.278, 9.268, 8.303], [-9.161, 9.166, 9.358], [-4.435, 4.537, 9.669], [0.034, 4.71, 9.854], [-3.168, 9.233, 11.068], [-5.058, 11.645, 11.15], [0.097, 2.18, 11.223], [-4.778, 6.923, 11.237], [-0.179, 6.975, 11.571], [-2.608, 11.565, 12.384], [2.374, 6.69, 12.248], [2.132, 2.301, 13.008], [-4.825, 13.748, 13.012], [-1.616, 8.276, 13.599], [-3.919, 5.903, 13.698], [-3.283, 9.988, 14.037], [-5.592, 7.548, 14.0], [0.406, 6.116, 14.263], [-1.754, 3.919, 14.345], [0.72, 3.636, 14.407], [3.038, 5.927, 14.319], [-8.121, 10.17, 14.657], [-5.749, 12.4, 14.702], [-5.58, 9.801, 14.878], [-3.206, 12.287, 15.014], [0.455, 8.536, 14.98], [-1.933, 6.26, 14.965], [-3.575, 7.948, 15.7], [-1.296, 10.183, 15.708], [-0.348, 2.267, 16.241], [2.061, 4.711, 16.222], [-2.015, 4.007, 16.749], [0.269, 6.394, 16.708], [-7.537, 9.656, 17.03], [-5.285, 11.868, 17.021], [-5.015, 9.33, 17.195], [-2.68, 11.653, 17.214], [-4.608, 6.61, 17.448], [-2.284, 8.915, 17.48], [-2.045, 6.309, 17.587], [0.331, 8.699, 17.61], [1.683, 2.681, 17.763], [4.042, 4.926, 17.795], [0.013, 4.384, 18.302], [2.274, 6.643, 18.342], [-6.048, 8.031, 19.023], [-3.71, 10.374, 19.008], [-7.737, 9.75, 19.546], [-5.422, 12.094, 19.54], [-4.004, 6.096, 19.763], [-1.761, 8.323, 19.753], [-1.434, 5.778, 19.901], [0.858, 8.108, 19.871], [-1.047, 3.08, 20.095], [1.278, 5.363, 20.171], [1.544, 2.798, 20.289], [3.851, 5.138, 20.299], [-4.054, 8.38, 20.605], [-1.677, 10.646, 20.617], [-5.743, 10.095, 21.112], [-3.413, 12.366, 21.079]]}}, {"contact_face": "(101)", "contact_strains_percent": [-1.1, -5.0], "area_angstrom2": 107.6, "formula": "Cd35Pd66Si55Te37", "electron_barrier_eV": 0.65, "hole_barrier_eV": 0.59, "interface_energy_J_per_m2": 0.76, "rough_electron_barriers_at_the_semiconductors_upper_and_lower_faces_from_the_field_in_its_middle_eV": [0.45, 0.85], "depth_of_the_deepest_atom_whose_bonding_differs_from_the_bulks_angstrom": 3.5, "k_mesh": [4, 2, 1], "largest_force_eV_per_angstrom": 0.071, "relaxation_settled": true, "thickest_mixed_layer_angstrom": 0.5, "contact_atoms": 121, "contact_atoms_over_3.6_angstrom_from_the_semiconductors": 87, "structure_from_the_learned_potential": {"lattice_angstrom": [[4.639, 4.639, 0.0], [-13.917, 9.278, 0.0], [0.566, 0.993, 39.291]], "species": ["Si", "Si", "Si", "Si", "Si", "Si", "Si", "Si", "Pd", "Pd", "Pd", "Pd", "Pd", "Pd", "Pd", "Pd", "Pd", "Pd", "Pd", "Pd", "Pd", "Pd", "Pd", "Pd", "Si", "Si", "Si", "Te", "Te", "Cd", "Te", "Cd", "Cd", "Te", "Cd", "Cd", "Te", "Te", "Te", "Te", "Te", "Cd", "Cd", "Cd", "Cd", "Cd", "Te", "Te", "Te", "Te", "Te", "Cd", "Cd", "Cd", "Cd", "Cd", "Te", "Te", "Te", "Te", "Te", "Cd", "Cd", "Cd", "Cd", "Cd", "Te", "Te", "Te", "Te", "Te", "Cd", "Cd", "Cd", "Cd", "Cd", "Te", "Te", "Te", "Te", "Te", "Cd", "Cd", "Cd", "Cd", "Cd", "Te", "Te", "Te", "Te", "Te", "Cd", "Cd", "Te", "Cd", "Pd", "Pd", "Cd", "Te", "Cd", "Te", "Si", "Si", "Si", "Si", "Pd", "Pd", "Pd", "Pd", "Pd", "Pd", "Pd", "Pd", "Pd", "Pd", "Pd", "Pd", "Pd", "Pd", "Pd", "Pd", "Si", "Si", "Si", "Si", "Si", "Si", "Si", "Si", "Si", "Si", "Si", "Si", "Si", "Si", "Si", "Si", "Pd", "Pd", "Pd", "Pd", "Pd", "Pd", "Pd", "Pd", "Pd", "Pd", "Pd", "Pd", "Pd", "Pd", "Pd", "Pd", "Si", "Si", "Si", "Si", "Si", "Si", "Si", "Si", "Si", "Si", "Si", "Si", "Si", "Si", "Si", "Si", "Pd", "Pd", "Pd", "Pd", "Pd", "Pd", "Pd", "Pd", "Pd", "Pd", "Pd", "Pd", "Pd", "Pd", "Pd", "Pd", "Si", "Si", "Si", "Si", "Si", "Si", "Si", "Si"], "cartesian_positions_angstrom": [[0.827, 3.954, -14.924], [-7.313, 7.419, -14.933], [-1.538, 1.622, -14.919], [-4.959, 9.72, -14.916], [-7.464, 12.218, -14.409], [-9.766, 9.856, -14.388], [-3.981, 4.07, -14.315], [-1.654, 6.428, -14.273], [-9.659, 7.404, -14.186], [-1.566, 4.029, -14.127], [-11.503, 11.518, -14.188], [-7.327, 9.821, -14.162], [-5.629, 5.812, -14.152], [-13.766, 9.301, -14.17], [0.754, 6.299, -14.087], [-3.368, 8.064, -14.081], [-11.338, 9.086, -12.749], [-9.043, 11.476, -12.73], [-0.962, 8.081, -12.6], [-3.276, 5.625, -12.542], [-7.21, 7.446, -12.508], [-1.375, 1.723, -12.498], [0.778, 3.817, -12.496], [-4.95, 9.673, -12.413], [0.966, 1.488, -12.177], [-4.874, 7.282, -12.14], [-7.213, 5.1, -12.058], [3.231, 3.928, -11.469], [-7.437, 9.871, -11.214], [0.661, 6.283, -11.155], [-1.596, 4.042, -11.122], [-9.651, 7.641, -11.108], [-4.94, 4.83, -10.216], [-11.574, 9.879, -10.195], [-4.327, 9.206, -9.736], [4.555, 4.536, -8.766], [0.032, 7.12, -8.451], [-9.237, 6.972, -8.285], [-4.616, 6.877, -8.233], [-0.102, 2.565, -8.136], [-9.247, 11.227, -7.974], [-6.884, 11.606, -6.546], [-2.224, 6.924, -6.628], [-6.94, 6.977, -6.572], [2.236, 2.323, -6.544], [-2.405, 2.325, -6.578], [-11.598, 9.278, -4.92], [-2.32, 9.278, -4.92], [-6.959, 9.278, -4.92], [2.32, 4.639, -4.92], [-2.32, 4.639, -4.92], [-4.639, 9.278, -3.28], [0.0, 4.639, -3.28], [-4.639, 4.639, -3.28], [-9.278, 9.278, -3.28], [0.0, 0.0, -3.28], [-9.278, 6.959, -1.64], [0.0, 6.959, -1.64], [-4.639, 6.959, -1.64], [-9.278, 11.598, -1.64], [0.0, 2.32, -1.64], [-2.32, 6.959, 0.0], [2.32, 2.32, 0.0], [-2.32, 2.32, 0.0], [-6.959, 6.959, 0.0], [-6.959, 11.598, 0.0], [-2.32, 9.278, 1.64], [2.32, 4.639, 1.64], [-2.32, 4.639, 1.64], [-6.959, 9.278, 1.64], [-11.598, 9.278, 1.64], [0.0, 4.639, 3.28], [-9.278, 9.278, 3.28], [0.0, 0.0, 3.28], [-4.639, 4.639, 3.28], [-4.639, 9.278, 3.28], [0.0, 6.959, 4.92], [-9.278, 11.598, 4.92], [0.0, 2.32, 4.92], [-4.639, 6.959, 4.92], [-9.278, 6.959, 4.92], [2.337, 2.225, 6.555], [-6.97, 6.958, 6.552], [-6.991, 11.682, 6.602], [-2.318, 2.306, 6.535], [-2.307, 6.937, 6.567], [2.936, 4.602, 8.004], [-2.333, 9.261, 8.202], [-2.396, 4.625, 8.225], [-7.302, 9.315, 8.246], [-11.723, 9.301, 8.391], [0.308, 4.498, 8.328], [-4.772, 8.947, 9.467], [0.28, 7.123, 10.171], [-9.563, 8.849, 10.218], [-6.547, 10.624, 10.705], [-0.905, 4.716, 10.77], [-12.865, 9.743, 11.086], [-4.652, 6.393, 11.149], [-2.155, 8.757, 11.169], [-10.5, 12.173, 11.165], [0.966, 5.428, 12.08], [-9.367, 6.584, 12.097], [-7.209, 8.874, 12.147], [-1.441, 2.943, 12.164], [0.944, 3.023, 12.404], [-4.782, 8.842, 12.428], [-7.048, 6.547, 12.488], [3.287, 5.269, 12.507], [-8.895, 10.469, 12.531], [-11.057, 8.176, 12.594], [-3.091, 4.668, 12.638], [-0.718, 7.014, 12.713], [-12.837, 9.901, 14.068], [-6.472, 10.391, 14.096], [-0.666, 4.582, 14.127], [-2.931, 2.298, 14.152], [-8.682, 8.136, 14.148], [-2.437, 8.744, 14.145], [-10.544, 12.16, 14.109], [-4.704, 6.433, 14.16], [-8.115, 12.126, 14.252], [-10.437, 9.763, 14.313], [-2.314, 6.303, 14.351], [-4.651, 3.988, 14.372], [0.993, 2.961, 14.886], [-4.78, 8.803, 14.914], [-7.092, 6.445, 14.944], [3.362, 5.285, 14.94], [-9.61, 6.636, 15.832], [-1.481, 3.154, 15.886], [-7.257, 8.972, 15.888], [0.822, 5.455, 15.855], [-12.091, 9.126, 16.337], [-3.969, 5.642, 16.389], [-9.765, 11.438, 16.344], [-1.659, 7.964, 16.399], [-7.366, 11.374, 16.673], [-3.895, 3.238, 16.711], [-9.691, 9.039, 16.685], [-1.572, 5.562, 16.714], [0.167, 1.524, 16.736], [-5.636, 7.332, 16.755], [2.46, 3.822, 16.717], [-3.33, 9.64, 16.754], [-9.065, 13.044, 18.285], [-5.573, 4.935, 18.322], [-11.368, 10.729, 18.292], [-3.255, 7.247, 18.329], [-1.544, 3.214, 18.35], [-7.34, 9.028, 18.34], [0.775, 5.533, 18.338], [-9.662, 6.699, 18.323], [3.179, 5.443, 18.631], [-7.252, 6.614, 18.644], [0.866, 3.13, 18.64], [-4.93, 8.932, 18.653], [-3.938, 3.287, 19.2], [-9.737, 9.089, 19.168], [-1.615, 5.609, 19.2], [-7.418, 11.417, 19.158], [-12.232, 9.259, 20.072], [-4.107, 5.777, 20.119], [-9.905, 11.58, 20.079], [-1.781, 8.101, 20.117], [-0.793, 2.46, 20.647], [-6.581, 8.256, 20.643], [1.526, 4.781, 20.642], [-8.906, 5.941, 20.632], [3.93, 4.695, 20.938], [-6.5, 5.846, 20.956], [1.617, 2.371, 20.931], [-4.168, 8.172, 20.952], [-2.465, 4.144, 20.989], [-8.256, 9.941, 20.954], [-0.151, 6.459, 20.989], [-10.587, 7.613, 20.95], [-2.401, 1.757, 22.545], [-8.188, 7.538, 22.522], [-0.081, 4.07, 22.559], [-5.871, 9.867, 22.539], [-4.152, 5.825, 22.598], [-9.945, 11.626, 22.552], [-1.825, 8.152, 22.612], [-12.279, 9.301, 22.55], [-4.069, 3.427, 22.939], [-9.865, 9.219, 22.864], [-1.751, 5.754, 22.93], [-7.549, 11.542, 22.88], [-6.559, 5.9, 23.449], [1.548, 2.429, 23.388], [-4.226, 8.246, 23.416], [3.873, 4.747, 23.434]]}, "structure_relaxed_in_r2scan": {"lattice_angstrom": [[4.639, 4.639, 0.0], [-13.917, 9.278, 0.0], [0.542, 1.023, 39.335]], "species": ["Si", "Si", "Si", "Si", "Si", "Si", "Si", "Si", "Pd", "Pd", "Pd", "Pd", "Pd", "Pd", "Pd", "Pd", "Pd", "Pd", "Pd", "Pd", "Pd", "Pd", "Pd", "Pd", "Si", "Si", "Si", "Te", "Te", "Cd", "Te", "Cd", "Cd", "Te", "Cd", "Cd", "Te", "Te", "Te", "Te", "Te", "Cd", "Cd", "Cd", "Cd", "Cd", "Te", "Te", "Te", "Te", "Te", "Cd", "Cd", "Cd", "Cd", "Cd", "Te", "Te", "Te", "Te", "Te", "Cd", "Cd", "Cd", "Cd", "Cd", "Te", "Te", "Te", "Te", "Te", "Cd", "Cd", "Cd", "Cd", "Cd", "Te", "Te", "Te", "Te", "Te", "Cd", "Cd", "Cd", "Cd", "Cd", "Te", "Te", "Te", "Te", "Te", "Cd", "Cd", "Te", "Cd", "Pd", "Pd", "Cd", "Te", "Cd", "Te", "Si", "Si", "Si", "Si", "Pd", "Pd", "Pd", "Pd", "Pd", "Pd", "Pd", "Pd", "Pd", "Pd", "Pd", "Pd", "Pd", "Pd", "Pd", "Pd", "Si", "Si", "Si", "Si", "Si", "Si", "Si", "Si", "Si", "Si", "Si", "Si", "Si", "Si", "Si", "Si", "Pd", "Pd", "Pd", "Pd", "Pd", "Pd", "Pd", "Pd", "Pd", "Pd", "Pd", "Pd", "Pd", "Pd", "Pd", "Pd", "Si", "Si", "Si", "Si", "Si", "Si", "Si", "Si", "Si", "Si", "Si", "Si", "Si", "Si", "Si", "Si", "Pd", "Pd", "Pd", "Pd", "Pd", "Pd", "Pd", "Pd", "Pd", "Pd", "Pd", "Pd", "Pd", "Pd", "Pd", "Pd", "Si", "Si", "Si", "Si", "Si", "Si", "Si", "Si"], "cartesian_positions_angstrom": [[0.813, 3.958, -14.932], [-7.315, 7.422, -14.946], [-1.54, 1.609, -14.925], [-4.959, 9.715, -14.916], [-7.461, 12.203, -14.427], [-9.774, 9.866, -14.35], [-3.997, 4.077, -14.282], [-1.645, 6.408, -14.247], [-9.666, 7.434, -14.235], [-1.585, 4.005, -14.203], [-11.513, 11.536, -14.21], [-7.341, 9.803, -14.193], [-5.642, 5.821, -14.194], [-13.79, 9.308, -14.211], [0.766, 6.311, -14.127], [-3.365, 8.061, -14.126], [-11.375, 9.065, -12.75], [-9.01, 11.488, -12.718], [-0.966, 8.059, -12.605], [-3.28, 5.631, -12.562], [-7.25, 7.398, -12.53], [-1.375, 1.74, -12.475], [0.741, 3.811, -12.496], [-4.905, 9.725, -12.439], [0.952, 1.488, -12.133], [-4.895, 7.309, -12.144], [-7.181, 5.079, -12.028], [3.212, 3.927, -11.544], [-7.415, 9.846, -11.244], [0.661, 6.284, -11.167], [-1.63, 4.071, -11.073], [-9.659, 7.63, -11.128], [-4.898, 4.788, -10.216], [-11.538, 9.825, -10.186], [-4.406, 9.18, -9.747], [4.596, 4.587, -8.683], [0.047, 7.082, -8.425], [-9.23, 6.948, -8.276], [-4.611, 6.853, -8.227], [-0.087, 2.617, -8.113], [-9.256, 11.267, -7.978], [-6.875, 11.605, -6.547], [-2.221, 6.928, -6.627], [-6.934, 6.976, -6.57], [2.251, 2.321, -6.53], [-2.402, 2.331, -6.574], [-11.598, 9.278, -4.92], [-2.32, 9.278, -4.92], [-6.959, 9.278, -4.92], [2.32, 4.639, -4.92], [-2.32, 4.639, -4.92], [-4.639, 9.278, -3.28], [0.0, 4.639, -3.28], [-4.639, 4.639, -3.28], [-9.278, 9.278, -3.28], [0.0, 0.0, -3.28], [-9.278, 6.959, -1.64], [0.0, 6.959, -1.64], [-4.639, 6.959, -1.64], [-9.278, 11.598, -1.64], [0.0, 2.32, -1.64], [-2.32, 6.959, 0.0], [2.32, 2.32, 0.0], [-2.32, 2.32, 0.0], [-6.959, 6.959, 0.0], [-6.959, 11.598, 0.0], [-2.32, 9.278, 1.64], [2.32, 4.639, 1.64], [-2.32, 4.639, 1.64], [-6.959, 9.278, 1.64], [-11.598, 9.278, 1.64], [0.0, 4.639, 3.28], [-9.278, 9.278, 3.28], [0.0, 0.0, 3.28], [-4.639, 4.639, 3.28], [-4.639, 9.278, 3.28], [0.0, 6.959, 4.92], [-9.278, 11.598, 4.92], [0.0, 2.32, 4.92], [-4.639, 6.959, 4.92], [-9.278, 6.959, 4.92], [2.344, 2.26, 6.551], [-6.97, 6.968, 6.564], [-6.989, 11.694, 6.599], [-2.32, 2.296, 6.523], [-2.314, 6.953, 6.562], [2.941, 4.622, 8.019], [-2.372, 9.265, 8.197], [-2.393, 4.626, 8.205], [-7.341, 9.324, 8.236], [-11.746, 9.334, 8.352], [0.317, 4.521, 8.318], [-4.815, 8.942, 9.47], [0.26, 7.157, 10.19], [-9.607, 8.864, 10.204], [-6.573, 10.627, 10.701], [-0.934, 4.725, 10.726], [-12.852, 9.724, 11.114], [-4.636, 6.384, 11.095], [-2.171, 8.757, 11.188], [-10.447, 12.132, 11.132], [0.968, 5.406, 12.05], [-9.362, 6.572, 12.054], [-7.148, 8.872, 12.171], [-1.384, 2.943, 12.16], [0.999, 3.008, 12.41], [-4.736, 8.822, 12.434], [-7.045, 6.544, 12.491], [3.27, 5.262, 12.487], [-8.872, 10.458, 12.546], [-11.033, 8.17, 12.576], [-3.085, 4.651, 12.626], [-0.729, 6.99, 12.705], [-12.86, 9.837, 14.102], [-6.417, 10.384, 14.12], [-0.64, 4.554, 14.149], [-2.92, 2.271, 14.171], [-8.686, 8.092, 14.175], [-2.417, 8.702, 14.191], [-10.475, 12.176, 14.142], [-4.696, 6.401, 14.21], [-8.072, 12.094, 14.211], [-10.444, 9.761, 14.288], [-2.312, 6.268, 14.332], [-4.644, 3.962, 14.341], [1.026, 2.919, 14.846], [-4.771, 8.772, 14.91], [-7.074, 6.425, 14.928], [3.366, 5.269, 14.931], [-9.629, 6.664, 15.876], [-1.504, 3.169, 15.904], [-7.278, 8.987, 15.901], [0.795, 5.473, 15.879], [-12.094, 9.136, 16.38], [-3.97, 5.653, 16.437], [-9.776, 11.445, 16.394], [-1.668, 7.969, 16.444], [-7.373, 11.384, 16.696], [-3.909, 3.247, 16.724], [-9.698, 9.048, 16.706], [-1.579, 5.57, 16.742], [0.16, 1.537, 16.745], [-5.657, 7.333, 16.772], [2.429, 3.823, 16.72], [-3.343, 9.654, 16.756], [-9.056, 13.038, 18.309], [-5.566, 4.923, 18.345], [-11.362, 10.717, 18.316], [-3.25, 7.237, 18.349], [-1.553, 3.205, 18.374], [-7.348, 9.024, 18.369], [0.786, 5.542, 18.372], [-9.661, 6.7, 18.363], [3.19, 5.436, 18.594], [-7.247, 6.608, 18.619], [0.863, 3.126, 18.61], [-4.933, 8.922, 18.633], [-3.925, 3.274, 19.204], [-9.723, 9.078, 19.17], [-1.603, 5.595, 19.199], [-7.403, 11.399, 19.164], [-12.252, 9.282, 20.095], [-4.133, 5.798, 20.142], [-9.927, 11.597, 20.098], [-1.805, 8.124, 20.136], [-0.807, 2.468, 20.689], [-6.595, 8.271, 20.689], [1.511, 4.799, 20.69], [-8.919, 5.95, 20.685], [3.922, 4.696, 20.925], [-6.511, 5.859, 20.951], [1.609, 2.388, 20.925], [-4.178, 8.174, 20.95], [-2.477, 4.165, 20.982], [-8.282, 9.954, 20.96], [-0.179, 6.468, 20.99], [-10.598, 7.636, 20.954], [-2.404, 1.761, 22.551], [-8.184, 7.533, 22.554], [-0.09, 4.06, 22.569], [-5.865, 9.867, 22.554], [-4.162, 5.811, 22.61], [-9.943, 11.623, 22.575], [-1.815, 8.16, 22.619], [-12.283, 9.305, 22.561], [-4.069, 3.42, 22.92], [-9.87, 9.217, 22.846], [-1.758, 5.759, 22.897], [-7.547, 11.541, 22.859], [-6.546, 5.885, 23.449], [1.557, 2.434, 23.393], [-4.208, 8.238, 23.414], [3.871, 4.74, 23.414]]}}, {"contact_face": "(101)", "contact_strains_percent": [4.4, -4.0], "area_angstrom2": 86.1, "formula": "Cd28Pd50Si39Te30", "electron_barrier_eV": 0.49, "hole_barrier_eV": 0.76, "interface_energy_J_per_m2": 0.71, "rough_electron_barriers_at_the_semiconductors_upper_and_lower_faces_from_the_field_in_its_middle_eV": [0.29, 0.68], "k_mesh": [4, 4, 1], "largest_force_eV_per_angstrom": 0.066, "relaxation_settled": true, "thickest_mixed_layer_angstrom": 0.7, "contact_atoms": 89, "contact_atoms_over_3.6_angstrom_from_the_semiconductors": 61, "structure_from_the_learned_potential": {"lattice_angstrom": [[-9.278, 0.0, 0.0], [-4.639, -9.278, 0.0], [1.96, 2.811, 38.913]], "species": ["Si", "Si", "Si", "Si", "Si", "Si", "Pd", "Pd", "Pd", "Pd", "Pd", "Pd", "Pd", "Pd", "Pd", "Pd", "Pd", "Pd", "Te", "Te", "Te", "Te", "Cd", "Cd", "Cd", "Cd", "Te", "Te", "Te", "Te", "Cd", "Cd", "Cd", "Cd", "Te", "Te", "Te", "Te", "Cd", "Cd", "Cd", "Cd", "Te", "Te", "Te", "Te", "Cd", "Cd", "Cd", "Cd", "Te", "Te", "Te", "Te", "Cd", "Cd", "Cd", "Cd", "Te", "Te", "Te", "Te", "Cd", "Cd", "Cd", "Cd", "Te", "Te", "Te", "Te", "Cd", "Cd", "Cd", "Cd", "Pd", "Pd", "Te", "Te", "Si", "Si", "Si", "Pd", "Pd", "Pd", "Pd", "Pd", "Pd", "Pd", "Pd", "Pd", "Pd", "Pd", "Pd", "Si", "Si", "Si", "Si", "Si", "Si", "Si", "Si", "Si", "Si", "Si", "Si", "Pd", "Pd", "Pd", "Pd", "Pd", "Pd", "Pd", "Pd", "Pd", "Pd", "Pd", "Pd", "Si", "Si", "Si", "Si", "Si", "Si", "Si", "Si", "Si", "Si", "Si", "Si", "Pd", "Pd", "Pd", "Pd", "Pd", "Pd", "Pd", "Pd", "Pd", "Pd", "Pd", "Pd", "Si", "Si", "Si", "Si", "Si", "Si"], "cartesian_positions_angstrom": [[-3.585, -3.472, -14.807], [-11.271, -6.591, -14.712], [-5.029, -0.42, -14.686], [-6.499, -8.268, -14.174], [-8.064, -5.229, -14.153], [-9.545, -2.083, -14.143], [-10.47, -4.316, -14.015], [-4.276, -7.295, -13.989], [-5.838, -4.284, -13.988], [-2.622, -1.284, -13.986], [-8.969, -7.459, -13.959], [-7.284, -1.161, -13.955], [-8.28, -3.494, -12.559], [-0.377, -0.328, -12.545], [-6.744, -6.569, -12.522], [-3.545, -3.661, -12.5], [-11.407, -6.36, -12.346], [-4.878, -0.604, -12.298], [-11.904, -8.809, -11.53], [-5.902, -3.141, -11.431], [-10.594, -3.996, -11.172], [-7.181, -8.974, -11.083], [-4.523, -5.901, -11.068], [-9.016, -6.468, -11.031], [-9.339, -0.183, -9.375], [-4.867, -0.312, -9.295], [-4.689, -6.857, -8.356], [-9.358, -7.001, -8.228], [-9.214, -2.62, -8.191], [-4.602, -2.73, -8.105], [-6.936, -2.309, -6.559], [-2.251, -2.299, -6.58], [-6.971, -6.946, -6.586], [-11.708, -6.93, -6.567], [-6.959, 0.0, -4.92], [-2.32, 0.0, -4.92], [-6.959, -4.639, -4.92], [-11.598, -4.639, -4.92], [-4.639, -4.639, -3.28], [-9.278, -4.639, -3.28], [0.0, 0.0, -3.28], [-4.639, 0.0, -3.28], [-4.639, -2.32, -1.64], [-9.278, -2.32, -1.64], [-4.639, -6.959, -1.64], [-9.278, -6.959, -1.64], [-11.598, -6.959, 0.0], [-6.959, -6.959, 0.0], [-6.959, -2.32, 0.0], [-2.32, -2.32, 0.0], [-11.598, -4.639, 1.64], [-6.959, -4.639, 1.64], [-6.959, 0.0, 1.64], [-2.32, 0.0, 1.64], [-9.278, -9.278, 3.28], [-4.639, -9.278, 3.28], [-4.639, -4.639, 3.28], [-9.278, -4.639, 3.28], [-9.278, -6.959, 4.92], [-4.639, -6.959, 4.92], [-4.639, -2.32, 4.92], [-9.278, -2.32, 4.92], [-2.324, -2.276, 6.572], [-6.961, -2.431, 6.543], [-11.579, -6.993, 6.54], [-6.971, -6.882, 6.56], [-6.57, -0.1, 8.087], [-7.378, -4.638, 8.251], [-2.691, -4.673, 8.194], [-6.501, -9.149, 8.225], [-8.808, -9.247, 9.82], [-4.915, -5.293, 9.914], [-13.214, -9.075, 9.972], [-10.101, -4.411, 10.183], [-6.173, -7.72, 10.78], [-7.417, -4.718, 10.954], [-4.214, -2.39, 11.375], [-10.641, -7.611, 11.427], [-1.101, -0.306, 12.259], [-8.775, -3.311, 12.36], [-7.386, -6.54, 12.43], [-1.752, -2.576, 12.528], [-8.084, -8.795, 12.599], [-12.834, -8.689, 12.676], [-9.62, -5.519, 12.702], [-5.147, -5.72, 12.709], [-6.576, -2.538, 12.752], [-8.963, -1.653, 14.199], [-4.308, -1.74, 14.2], [-5.889, -7.969, 14.226], [-10.568, -7.8, 14.206], [-2.815, -4.698, 14.246], [-7.448, -4.802, 14.257], [-3.687, -6.927, 14.358], [-6.708, -0.778, 14.36], [-5.18, -3.976, 14.382], [-1.938, -2.517, 14.985], [-8.182, -8.729, 14.999], [-9.752, -5.549, 15.062], [-0.862, -0.358, 15.913], [-7.043, -6.554, 15.886], [-8.596, -3.384, 15.906], [-11.564, -8.185, 16.424], [-3.822, -5.1, 16.457], [-5.372, -2.015, 16.418], [-4.644, -7.348, 16.718], [-6.196, -4.262, 16.722], [-7.73, -1.151, 16.715], [-9.309, -7.326, 16.721], [-10.855, -4.203, 16.784], [-3.124, -1.15, 16.73], [-11.648, -6.504, 18.301], [-3.929, -3.403, 18.304], [-5.47, -0.319, 18.289], [-7.027, -6.474, 18.308], [-8.572, -3.367, 18.326], [-0.84, -0.28, 18.317], [-9.397, -5.622, 18.595], [-1.676, -2.51, 18.612], [-7.858, -8.721, 18.578], [-6.184, -4.217, 19.154], [-7.724, -1.123, 19.152], [-4.633, -7.306, 19.149], [-11.283, -8.23, 20.014], [-3.556, -5.136, 20.007], [-5.106, -2.042, 20.017], [-8.078, -6.824, 20.58], [-9.619, -3.74, 20.593], [-1.89, -0.644, 20.586], [-10.45, -5.978, 20.878], [-2.722, -2.886, 20.872], [-8.905, -9.07, 20.863], [-5.818, -5.948, 20.859], [-7.364, -2.857, 20.87], [-13.549, -9.04, 20.857], [-8.182, -5.148, 22.431], [-9.723, -2.048, 22.422], [-6.624, -8.198, 22.408], [-3.552, -5.1, 22.43], [-5.113, -2.01, 22.45], [-11.266, -8.183, 22.449], [-5.938, -4.275, 22.732], [-7.473, -1.149, 22.706], [-4.354, -7.352, 22.706], [-2.727, -2.827, 23.302], [-8.878, -9.019, 23.306], [-10.441, -5.916, 23.331]]}, "structure_relaxed_in_r2scan": {"lattice_angstrom": [[-9.278, 0.0, 0.0], [-4.639, -9.278, 0.0], [1.991, 2.837, 38.945]], "species": ["Si", "Si", "Si", "Si", "Si", "Si", "Pd", "Pd", "Pd", "Pd", "Pd", "Pd", "Pd", "Pd", "Pd", "Pd", "Pd", "Pd", "Te", "Te", "Te", "Te", "Cd", "Cd", "Cd", "Cd", "Te", "Te", "Te", "Te", "Cd", "Cd", "Cd", "Cd", "Te", "Te", "Te", "Te", "Cd", "Cd", "Cd", "Cd", "Te", "Te", "Te", "Te", "Cd", "Cd", "Cd", "Cd", "Te", "Te", "Te", "Te", "Cd", "Cd", "Cd", "Cd", "Te", "Te", "Te", "Te", "Cd", "Cd", "Cd", "Cd", "Te", "Te", "Te", "Te", "Cd", "Cd", "Cd", "Cd", "Pd", "Pd", "Te", "Te", "Si", "Si", "Si", "Pd", "Pd", "Pd", "Pd", "Pd", "Pd", "Pd", "Pd", "Pd", "Pd", "Pd", "Pd", "Si", "Si", "Si", "Si", "Si", "Si", "Si", "Si", "Si", "Si", "Si", "Si", "Pd", "Pd", "Pd", "Pd", "Pd", "Pd", "Pd", "Pd", "Pd", "Pd", "Pd", "Pd", "Si", "Si", "Si", "Si", "Si", "Si", "Si", "Si", "Si", "Si", "Si", "Si", "Pd", "Pd", "Pd", "Pd", "Pd", "Pd", "Pd", "Pd", "Pd", "Pd", "Pd", "Pd", "Si", "Si", "Si", "Si", "Si", "Si"], "cartesian_positions_angstrom": [[-3.576, -3.471, -14.824], [-11.253, -6.625, -14.715], [-5.054, -0.452, -14.688], [-6.487, -8.277, -14.198], [-8.075, -5.271, -14.154], [-9.568, -2.088, -14.127], [-10.453, -4.325, -14.042], [-4.26, -7.314, -13.997], [-5.835, -4.322, -14.024], [-2.647, -1.276, -13.994], [-8.943, -7.503, -14.019], [-7.301, -1.164, -13.932], [-8.244, -3.55, -12.555], [-0.429, -0.335, -12.518], [-6.758, -6.6, -12.536], [-3.539, -3.67, -12.507], [-11.378, -6.337, -12.344], [-4.884, -0.484, -12.272], [-11.953, -8.759, -11.569], [-5.881, -2.986, -11.542], [-10.569, -3.98, -11.223], [-7.186, -8.936, -11.052], [-4.538, -5.897, -11.126], [-8.977, -6.407, -10.979], [-9.358, -0.2, -9.385], [-4.854, -0.331, -9.295], [-4.693, -6.877, -8.341], [-9.352, -7.029, -8.194], [-9.206, -2.619, -8.152], [-4.596, -2.751, -8.094], [-6.908, -2.307, -6.552], [-2.25, -2.297, -6.581], [-6.976, -6.954, -6.584], [-11.718, -6.939, -6.57], [-6.959, 0.0, -4.92], [-2.32, 0.0, -4.92], [-6.959, -4.639, -4.92], [-11.598, -4.639, -4.92], [-4.639, -4.639, -3.28], [-9.278, -4.639, -3.28], [0.0, 0.0, -3.28], [-4.639, 0.0, -3.28], [-4.639, -2.32, -1.64], [-9.278, -2.32, -1.64], [-4.639, -6.959, -1.64], [-9.278, -6.959, -1.64], [-11.598, -6.959, 0.0], [-6.959, -6.959, 0.0], [-6.959, -2.32, 0.0], [-2.32, -2.32, 0.0], [-11.598, -4.639, 1.64], [-6.959, -4.639, 1.64], [-6.959, 0.0, 1.64], [-2.32, 0.0, 1.64], [-9.278, -9.278, 3.28], [-4.639, -9.278, 3.28], [-4.639, -4.639, 3.28], [-9.278, -4.639, 3.28], [-9.278, -6.959, 4.92], [-4.639, -6.959, 4.92], [-4.639, -2.32, 4.92], [-9.278, -2.32, 4.92], [-2.322, -2.288, 6.575], [-6.959, -2.412, 6.543], [-11.585, -6.977, 6.546], [-6.962, -6.883, 6.558], [-6.58, -0.073, 8.076], [-7.406, -4.625, 8.195], [-2.699, -4.668, 8.203], [-6.495, -9.167, 8.191], [-8.804, -9.269, 9.778], [-4.921, -5.327, 9.923], [-13.235, -9.1, 9.967], [-10.061, -4.437, 10.16], [-6.179, -7.728, 10.779], [-7.403, -4.691, 10.937], [-4.226, -2.363, 11.36], [-10.619, -7.64, 11.43], [-1.125, -0.308, 12.251], [-8.794, -3.312, 12.346], [-7.386, -6.522, 12.425], [-1.778, -2.58, 12.544], [-8.114, -8.771, 12.587], [-12.846, -8.68, 12.663], [-9.625, -5.519, 12.69], [-5.167, -5.717, 12.719], [-6.588, -2.566, 12.756], [-8.989, -1.657, 14.206], [-4.362, -1.716, 14.222], [-5.917, -7.985, 14.258], [-10.596, -7.799, 14.22], [-2.828, -4.727, 14.274], [-7.461, -4.831, 14.306], [-3.712, -6.941, 14.334], [-6.734, -0.78, 14.333], [-5.186, -3.986, 14.377], [-1.955, -2.534, 14.973], [-8.206, -8.748, 14.996], [-9.766, -5.555, 15.055], [-0.853, -0.355, 15.921], [-7.019, -6.559, 15.897], [-8.594, -3.376, 15.909], [-11.556, -8.188, 16.442], [-3.822, -5.1, 16.475], [-5.382, -2.014, 16.43], [-4.624, -7.346, 16.74], [-6.184, -4.253, 16.737], [-7.73, -1.151, 16.733], [-9.288, -7.335, 16.732], [-10.844, -4.2, 16.806], [-3.106, -1.167, 16.742], [-11.66, -6.502, 18.316], [-3.941, -3.408, 18.325], [-5.476, -0.327, 18.308], [-7.028, -6.473, 18.325], [-8.571, -3.363, 18.346], [-0.848, -0.268, 18.34], [-9.402, -5.619, 18.565], [-1.68, -2.512, 18.609], [-7.866, -8.722, 18.569], [-6.202, -4.223, 19.158], [-7.734, -1.141, 19.158], [-4.647, -7.316, 19.17], [-11.238, -8.223, 20.026], [-3.516, -5.128, 20.025], [-5.06, -2.035, 20.035], [-8.039, -6.83, 20.611], [-9.582, -3.756, 20.634], [-1.857, -0.644, 20.631], [-10.414, -6.001, 20.861], [-2.701, -2.889, 20.886], [-8.903, -9.069, 20.86], [-5.782, -5.933, 20.866], [-7.323, -2.855, 20.878], [-13.498, -9.054, 20.873], [-8.16, -5.145, 22.434], [-9.702, -2.064, 22.442], [-6.626, -8.18, 22.412], [-3.508, -5.119, 22.442], [-5.119, -1.992, 22.472], [-11.261, -8.172, 22.483], [-5.904, -4.264, 22.729], [-7.46, -1.137, 22.717], [-4.353, -7.351, 22.725], [-2.713, -2.846, 23.312], [-8.865, -8.999, 23.323], [-10.411, -5.918, 23.328]]}}], "notes_on_the_results": {"notes": ["in cells 1 and 2 the two interfaces together are rich in the semiconductor's anions, as the search could choose among a face's endings and add atoms; a real contact with fewer to draw on could have another barrier", "the search could add or remove atoms at the chemical potentials given, as if from a reservoir, and the interface energy includes what that gained; had the two crystals been their only source, with pure elements left over, the same cells would give 1.28 J/m², or less if those elements reacted in turn", "the calculated gap is 0.2 to 0.4 eV narrower than the measured one"]}, "run_times": ["structure search with the learned potential PET-MAD, 4 runs (131 to 193 atoms): 704 to 1,151 s each on 16 vCPUs (AMD EPYC).", "r²SCAN relaxation in our DFT code, 3 runs (131 to 183 atoms): 262 to 464 s each on 16 vCPUs (AMD EPYC, Intel Xeon).", "r²SCAN single point in our DFT code (183 atoms): 685 s on 60 vCPUs (Intel Xeon).", "r²SCAN single point in our DFT code (131 atoms): 195 s on 16 vCPUs (Intel Xeon).", "r²SCAN relaxation in our DFT code (193 atoms): 545 s on 60 vCPUs (AMD EPYC).", "r²SCAN single point in our DFT code, 2 runs (147 to 193 atoms): 218 to 226 s each on 60 vCPUs (Intel Xeon)."]}